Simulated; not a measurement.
{"material": "amorphous SiO₂/largely crystalline HfO₂ with an oxide layer of Gd", "family": "dipole layers between amorphous silica and largely crystalline hafnia", "design": {"dopant": "Gd", "codopant": null, "share": 50}, "added_cations_1e14_per_cm2": {"Gd": 7.26}, "method": "Learned potentials made this structure. NEP89 quenched the two films, and PET-MAD relaxed them, and then, with every mass set to 25 u, melted the middle of the stack at 5000 K, held it at 3200 K for 4.5 ps, cooled it to 1400 K in 9 ps and then to 100 K, and relaxed it. r²SCAN in VASP at 420 eV (PAW, Γ point, dipole correction) then relaxed it for up to 12 steps, towards 0.12 eV/Å. Atoms tagged 0 stayed where the potentials put them, and those tagged 2 moved as one body. A threshold shift is the vacuum step of a blank, which is the same stack with a layer of HfO₂, less this stack's. The learned potential is poor for open 4f shells, so it melted Y in place of Gd, and only the DFT relaxation tells the two apart. There Gd is trivalent, with its 4f electrons held in the core, so their levels are left out of the gap. Our DFT code has no PAW file of Eu, Gd or Yb with 4f in the core, so VASP calculated these cells. The undoped ones are our DFT code's.", "check_against_measurements": "This method missed its check: for six elements, differences between mean shifts were 0.32 V off, where 0.25 was allowed and predicting no change gives 0.44. That supports a large change's direction, and not its size. The other quantities are unchecked. Measured with Gd alone, in other stacks: about −0.35 V from a cap of unknown dose, though +0.11 V without the gate's silicon overlayer (Caraveo-Frescas et al., Applied Physics Letters, 2012).", "limits": "There is no silicon channel, gate metal or fixed charge, and the layer was put at the interface by hand. The potentials have no explicit long-range electrostatics. PET-MAD's energies favour large dipoles more than r²SCAN's do, so it probably exaggerates differences between layers. The slab's free faces can set its gap. The melt's height is fixed by an assumed volume for each oxide, which the added thickness mostly repeats.", "note": "This is one small glass. Its step scatters from glass to glass by 0.6 to 1.2 V, depending on the layer, so only the mean of many is a prediction. A state's shares are of its weight inside VASP's PAW spheres, and another division would give other shares.", "zero_of_the_shifts": "The blank only adds HfO₂ to HfO₂, which should shift nothing, yet its vacuum step lies 0.26 ± 0.05 V from that of the stack with no layer, for an unknown cause. So the zero of these shifts is unsure by about that much, and those from the blank were mostly more negative than the measured ones.", "threshold_shift_of_all_cells_V": {"mean": -0.396, "standard_error": 0.07, "cells": 127, "mean_from_the_stack_with_no_layer": -0.132}, "r2SCAN": {"vacuum_step_hafnia_less_silica_eV": -1.688, "slab_gap_eV": 4.287, "highest_filled_state_shares": {"O": 0.96, "Si": 0.0, "Hf": 0.0, "Gd": 0.03}, "lowest_empty_state_shares": {"O": 0.16, "Si": 0.0, "Hf": 0.77, "Gd": 0.07}, "threshold_shift_V": 0.712, "largest_force_left_eV_per_angstrom": 0.082, "dopants": {"Gd": {"effective_coordination_number": 5.54, "oxygen_bond_angstrom": 2.296, "share_of_its_oxygens_on_Si": 0.44, "share_of_its_oxygens_on_Hf": 0.62}}, "Si_O_Si_bridges": 42, "oxygens_on_one_Si": 14, "O_O_bonds": 0}, "structure_from_the_learned_potentials": {"cell_angstrom": [10.5, 10.5, 29.0], "elements": "O O O O O O Si O Si Si Si O O O O O Si Si Si O O O O O O Si Si Si O O O Si O O O O Si O O O O Si O O O O Si Si O O Si Si O O Si O O O O O Si Si Si Si O O O Si O O O Si O O Hf O O Hf O Hf O O O Hf O Hf O O O O Hf O Hf Hf Hf Hf O O O O O O Hf O O O Hf O Hf O O O O Hf O O Hf Hf O O O Hf O O Hf O Hf O O O Hf Hf O O O Hf Hf O O O O Hf O O Gd O O O O O O Gd O Gd Gd O O Gd Gd Gd O Gd O O", "tags": "10111001101101000101001001100010000101111001000010001111001111100101010121112212222122111221211121121122211112112222121221122112211122122111222111111111111111111111", "positions_angstrom": [[7.415, 0.615, 10.066], [5.072, 6.774, 6.335], [7.001, 5.7, 9.811], [8.771, 5.913, 11.676], [10.461, 7.862, 11.126], [7.881, 7.636, 5.997], [1.552, 8.604, 6.34], [5.186, 7.916, 10.053], [3.055, 5.277, 9.633], [4.148, 9.952, 6.172], [7.113, 2.181, 10.99], [4.865, 8.138, 12.536], [2.979, 3.093, 6.242], [0.853, 3.096, 18.37], [3.766, 5.393, 8.065], [9.77, 1.144, 8.429], [4.413, 2.364, 6.473], [4.057, 7.67, 11.212], [8.202, 1.289, 8.833], [3.238, 3.709, 10.079], [1.189, 4.68, 7.824], [5.832, 3.13, 6.165], [3.64, 1.026, 16.1], [2.469, 7.542, 7.204], [9.342, 5.638, 5.276], [2.245, 7.076, 16.886], [3.892, 2.444, 10.962], [9.357, 4.074, 5.723], [6.7, 7.83, 8.189], [0.802, 9.751, 7.204], [1.541, 6.037, 9.667], [0.252, 5.694, 8.685], [4.373, 0.968, 5.625], [9.897, 6.681, 7.684], [2.63, 5.498, 5.741], [7.735, 8.073, 10.65], [3.447, 0.871, 8.626], [7.851, 3.708, 11.661], [0.727, 9.939, 9.846], [5.534, 2.577, 11.015], [2.139, 5.795, 15.865], [7.42, 2.819, 6.445], [1.883, 1.278, 8.443], [3.127, 2.306, 12.356], [0.444, 3.66, 5.635], [4.423, 2.023, 8.062], [1.805, 4.212, 6.367], [0.62, 0.262, 8.443], [7.336, 1.248, 12.432], [3.784, 10.035, 7.765], [9.432, 7.019, 6.144], [6.34, 7.835, 6.611], [2.648, 8.466, 10.982], [9.622, 4.918, 9.566], [6.629, 7.308, 9.691], [3.754, 6.088, 10.877], [8.34, 2.939, 5.037], [7.462, 1.465, 7.378], [3.493, 8.247, 16.663], [3.691, 0.962, 10.216], [0.715, 5.199, 15.268], [8.965, 7.535, 11.602], [8.622, 1.445, 13.469], [3.541, 6.37, 6.79], [8.438, 3.956, 7.121], [7.904, 2.824, 9.579], [2.795, 9.296, 5.467], [8.237, 4.783, 10.422], [5.598, 9.187, 6.047], [0.981, 9.754, 12.597], [0.24, 7.899, 5.601], [1.133, 9.05, 11.158], [7.724, 3.176, 21.945], [6.759, 1.485, 16.346], [2.149, 6.701, 19.918], [8.718, 6.524, 18.167], [7.723, 10.177, 21.945], [3.885, 1.422, 22.442], [6.4, 1.417, 19.627], [1.219, 6.671, 23.537], [7.767, 1.424, 23.902], [10.251, 6.673, 22.143], [10.25, 3.173, 22.145], [2.326, 3.136, 19.847], [2.514, 4.922, 23.913], [1.22, 3.171, 23.538], [3.663, 8.327, 20.247], [1.161, 8.487, 19.871], [8.85, 1.428, 20.319], [7.767, 4.924, 23.9], [6.474, 3.171, 23.532], [10.162, 4.741, 16.471], [9.137, 4.922, 22.429], [10.195, 1.478, 18.779], [4.769, 8.385, 18.492], [7.551, 10.18, 16.266], [0.073, 1.422, 23.958], [6.294, 8.398, 19.969], [8.838, 3.107, 18.302], [5.327, 1.421, 23.963], [8.537, 0.083, 14.387], [8.767, 10.479, 18.139], [1.22, 10.171, 23.538], [0.073, 4.923, 23.959], [2.473, 6.675, 21.956], [3.636, 10.148, 18.384], [7.421, 3.181, 19.812], [8.876, 4.913, 20.222], [2.399, 10.126, 16.514], [10.25, 10.172, 22.146], [8.821, 8.444, 20.164], [1.026, 0.0, 18.069], [4.998, 10.172, 22.15], [6.474, 6.671, 23.531], [2.514, 1.425, 23.914], [5.326, 8.421, 23.963], [4.843, 4.951, 18.688], [9.137, 1.422, 22.43], [1.003, 6.579, 18.089], [2.472, 3.176, 21.954], [7.724, 6.676, 21.945], [7.501, 6.708, 19.815], [1.091, 0.172, 15.11], [2.515, 8.424, 23.911], [3.886, 8.422, 22.44], [6.007, 6.668, 18.007], [10.213, 4.867, 18.536], [5.327, 4.922, 23.963], [7.766, 8.423, 23.899], [3.553, 1.461, 20.316], [2.283, 10.251, 19.895], [7.438, 10.152, 19.755], [0.072, 8.421, 23.96], [4.998, 3.172, 22.15], [1.102, 4.951, 20.053], [6.474, 10.171, 23.532], [9.138, 8.422, 22.429], [3.627, 4.96, 20.336], [6.512, 8.838, 15.158], [6.317, 4.978, 20.096], [4.998, 6.671, 22.148], [3.885, 4.921, 22.441], [2.472, 10.178, 21.955], [6.234, 3.621, 17.973], [6.641, 9.257, 13.024], [3.653, 3.352, 18.313], [7.607, 5.234, 15.103], [10.425, 6.355, 14.393], [6.257, 9.718, 17.857], [3.401, 6.515, 18.237], [8.948, 8.597, 16.247], [1.451, 1.714, 13.535], [8.386, 2.727, 14.422], [10.412, 8.82, 14.435], [9.089, 4.612, 13.507], [1.15, 8.252, 16.326], [9.976, 1.768, 12.693], [7.772, 3.427, 16.348], [10.125, 8.459, 18.182], [7.429, 7.0, 16.21], [0.764, 3.904, 14.27], [4.947, 1.536, 17.767], [8.601, 8.198, 13.032], [1.046, 1.385, 20.235]]}, "structure_after_r2SCAN": {"cell_angstrom": [10.5, 10.5, 29.0], "elements": "O O O O O O Si O Si Si Si O O O O O Si Si Si O O O O O O Si Si Si O O O Si O O O O Si O O O O Si O O O O Si Si O O Si Si O O Si O O O O O Si Si Si Si O O O Si O O O Si O O Hf O O Hf O Hf O O O Hf O Hf O O O O Hf O Hf Hf Hf Hf O O O O O O Hf O O O Hf O Hf O O O O Hf O O Hf Hf O O O Hf O O Hf O Hf O O O Hf Hf O O O Hf Hf O O O O Hf O O Gd O O O O O O Gd O Gd Gd O O Gd Gd Gd O Gd O O", "tags": "10111001101101000101001001100010000101111001000010001111001111100101010121112212222122111221211121121122211112112222121221122112211122122111222111111111111111111111", "positions_angstrom": [[7.409, 0.636, 10.069], [5.072, 6.774, 6.335], [6.969, 5.654, 9.741], [8.733, 5.91, 11.58], [10.368, 7.884, 11.064], [7.881, 7.636, 5.997], [1.552, 8.604, 6.34], [5.09, 7.812, 9.976], [3.04, 5.251, 9.624], [4.148, 9.952, 6.172], [7.104, 2.202, 10.982], [4.799, 8.148, 12.471], [2.979, 3.093, 6.242], [0.771, 3.184, 18.275], [3.766, 5.393, 8.065], [9.77, 1.144, 8.429], [4.413, 2.364, 6.473], [3.989, 7.622, 11.174], [8.202, 1.289, 8.833], [3.216, 3.678, 10.044], [1.189, 4.68, 7.824], [5.832, 3.13, 6.165], [3.52, 1.097, 15.955], [2.469, 7.542, 7.204], [9.342, 5.638, 5.276], [2.216, 7.138, 16.811], [3.895, 2.444, 10.939], [9.357, 4.074, 5.723], [6.7, 7.83, 8.189], [0.802, 9.751, 7.204], [1.533, 6.023, 9.671], [0.252, 5.694, 8.685], [4.373, 0.968, 5.625], [9.897, 6.681, 7.684], [2.63, 5.498, 5.741], [7.612, 8.056, 10.649], [3.447, 0.871, 8.626], [7.825, 3.709, 11.633], [0.704, 9.935, 9.831], [5.53, 2.59, 10.976], [2.118, 5.853, 15.799], [7.42, 2.819, 6.445], [1.883, 1.278, 8.443], [3.18, 2.321, 12.356], [0.444, 3.66, 5.635], [4.423, 2.023, 8.062], [1.805, 4.212, 6.367], [0.62, 0.262, 8.443], [7.336, 1.275, 12.412], [3.784, 10.035, 7.765], [9.432, 7.019, 6.144], [6.34, 7.835, 6.611], [2.584, 8.408, 10.918], [9.62, 4.886, 9.528], [6.559, 7.251, 9.658], [3.708, 6.025, 10.913], [8.34, 2.939, 5.037], [7.462, 1.465, 7.378], [3.465, 8.312, 16.57], [3.701, 0.949, 10.215], [0.695, 5.267, 15.204], [8.883, 7.53, 11.553], [8.645, 1.476, 13.422], [3.541, 6.37, 6.79], [8.438, 3.956, 7.121], [7.906, 2.847, 9.559], [2.795, 9.296, 5.467], [8.213, 4.728, 10.338], [5.598, 9.187, 6.047], [0.966, 9.722, 12.559], [0.24, 7.899, 5.601], [1.089, 9.026, 11.12], [7.64, 3.266, 21.818], [6.676, 1.554, 16.239], [2.077, 6.78, 19.816], [8.625, 6.572, 18.073], [7.64, 10.267, 21.818], [3.801, 1.512, 22.315], [6.346, 1.494, 19.535], [1.136, 6.761, 23.41], [7.684, 1.514, 23.775], [10.168, 6.763, 22.016], [10.167, 3.263, 22.018], [2.239, 3.228, 19.732], [2.431, 5.012, 23.786], [1.136, 3.261, 23.41], [3.605, 8.4, 20.141], [1.121, 8.574, 19.775], [8.786, 1.513, 20.21], [7.683, 5.014, 23.773], [6.391, 3.261, 23.405], [10.113, 4.824, 16.386], [9.054, 5.012, 22.302], [10.123, 1.567, 18.68], [4.706, 8.484, 18.409], [7.489, 10.264, 16.169], [-0.01, 1.512, 23.831], [6.225, 8.491, 19.863], [8.769, 3.197, 18.219], [5.244, 1.511, 23.836], [8.533, 0.125, 14.347], [8.693, 10.591, 18.029], [1.137, 10.261, 23.411], [-0.011, 5.013, 23.832], [2.39, 6.765, 21.829], [3.559, 10.22, 18.278], [7.344, 3.266, 19.711], [8.8, 4.997, 20.12], [2.331, 10.172, 16.43], [10.166, 10.261, 22.019], [8.736, 8.527, 20.058], [0.96, 0.092, 17.983], [4.914, 10.262, 22.023], [6.39, 6.76, 23.404], [2.431, 1.515, 23.787], [5.243, 8.51, 23.836], [4.769, 5.038, 18.611], [9.054, 1.512, 22.303], [0.939, 6.642, 18.009], [2.389, 3.266, 21.827], [7.641, 6.765, 21.818], [7.415, 6.788, 19.711], [0.993, 0.218, 15.084], [2.431, 8.514, 23.784], [3.803, 8.511, 22.313], [5.915, 6.746, 17.94], [10.14, 4.952, 18.445], [5.243, 5.011, 23.836], [7.683, 8.513, 23.772], [3.475, 1.552, 20.188], [2.2, 10.35, 19.782], [7.368, 10.241, 19.644], [-0.011, 8.51, 23.832], [4.914, 3.261, 22.023], [1.028, 5.034, 19.952], [6.391, 10.26, 23.405], [9.054, 8.511, 22.302], [3.551, 5.056, 20.231], [6.436, 8.96, 15.049], [6.241, 5.062, 20.008], [4.915, 6.761, 22.021], [3.801, 5.011, 22.314], [2.389, 10.268, 21.828], [6.149, 3.696, 17.913], [6.57, 9.332, 12.89], [3.562, 3.465, 18.213], [7.526, 5.304, 14.966], [10.417, 6.423, 14.326], [6.195, 9.794, 17.757], [3.328, 6.597, 18.148], [8.848, 8.661, 16.173], [1.478, 1.814, 13.578], [8.425, 2.758, 14.379], [10.349, 8.857, 14.354], [9.061, 4.684, 13.445], [1.118, 8.313, 16.264], [10.0, 1.764, 12.635], [7.69, 3.513, 16.258], [10.047, 8.533, 18.089], [7.309, 7.082, 16.086], [0.774, 3.969, 14.22], [4.859, 1.623, 17.652], [8.513, 8.175, 12.993], [0.975, 1.476, 20.125]]}, "run_times": ["melt and quench of 2 cells with the learned potential PET-MAD, 64 runs (164 atoms): 2,354 to 4,982 s each on 4 vCPUs (AMD EPYC, Intel Xeon).", "r²SCAN relaxation in VASP, 128 runs (164 atoms): 1,077 to 14,718 s each on 16 vCPUs (AMD EPYC, Intel Xeon).", "HSE06 single point in VASP, 4 runs (164 atoms): 1,086 to 1,858 s each on 16 vCPUs (AMD EPYC)."]}